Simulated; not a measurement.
{"formula": "Na3Li3ZnF8", "space_group": "R-3m", "property": "spin–orbit splittings at the band edges", "method": {"name": "r²SCAN with spin–orbit coupling", "program": "dft", "known_error": "In our tests on 11 semiconductors with no atom heavier than tellurium, r²SCAN's split-off energies were typically 5% under the measured ones (in Carrier and Wei, arXiv:cond-mat/0403409), while its gaps are usually too narrow, and its spin splittings have had only one test against measurement (Sakano et al., arXiv:1205.3005)."}, "notes": ["The bands, and so the gap, were made self-consistent with spin–orbit coupling, with no atom moved.", "The crystal has an inversion, which with time reversal keeps every level twofold, so no band's spins are split.", "The remaining notes are on the crystal's structure and ground state.", "The gap of a halide in r²SCAN is typically 25 to 35% too narrow, by our tests."], "values": {"r²SCAN_gap_without_the_coupling_eV": 6.23, "r²SCAN_gap_with_the_coupling_eV": 6.22, "valence_top_at": "Γ", "conduction_bottom_at": "Γ", "valence_spin_splitting_meV": 0, "valence_spin_splitting_coefficient_α_eV_Å": 0, "conduction_spin_splitting_meV": 0, "conduction_spin_splitting_coefficient_α_eV_Å": 0}, "structure": {"cell": {"a": 6.014, "c": 15.578}, "sites": [["Na", "9d", 0.5, 0, 0.5], ["Li", "9e", 0.5, 0, 0], ["Zn", "3a", 0, 0, 0], ["F", "6c", 0, 0, 0.2595], ["F", "18h", 0.1618, 0.8382, 0.0711]], "relaxed_in": "r²SCAN", "starting_structure": "a calculated one from the Alexandria database"}, "ground_state": {"method": "r²SCAN", "program": "dft", "energy_above_hull_meV_per_atom": 46, "magnetic_order": "none"}, "notes_on_the_results": {"notes": ["Without the coupling, neither edge is a threefold level that lies clear of the other bands, so no split-off energy is given."]}, "run_times": {"this_property": ["r²SCAN+SOC single point with band energies (15 atoms, 4×4×4 k-mesh, with a search for the band edges over many further k-points): 8 s on 16 vCPUs (Intel Xeon)."]}}